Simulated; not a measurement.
{"formula": "FePd5Cu2", "space_group": "Fmm2", "property": "magnetic ground state among collinear orders", "method": {"name": "r²SCAN", "program": "dft", "known_error": "On metals of V to Ni other than oxides and halides in our tests, it told rightly whether a magnet has a net moment or is an antiferromagnet in 82 of 96, made strong magnets' net moments 14% too large on average, and gave moments to 13 of 22 that have no magnetic order. Its competing phases and elements may have used any of our builds. Put on one zero, their energies agreed within 0.13 meV per atom in nine of ten, but about one magnetic run in fifty ended in another state."}, "notes": ["The moments are spins alone, and a site's is that within a sphere whose radius is about 0.4 of its atom's shortest bond.", "A label such as Pd3 counts that element's sites, in the structure's order.", "Moments that are too large can reverse the polarisation's sign, as they do in iron.", "r²SCAN puts the magnetic metals Cr, Fe and Co too low in energy beside many of their compounds, so one that has been made can seem unstable, most of all where that element is among its competing phases.", "In our tests r²SCAN made most magnetic metals' net moments too large, a few by over half. A weak moment can be several times too large, and even a large one may not be real."], "caution": "Some of these results are doubtful; see the notes after them.", "structure": {"cell": {"a": 5.543, "b": 8.827, "c": 9.107}, "sites": [["Fe", "4a", 0, 0, 0], ["Pd", "4a", 0, 0, 0.4983], ["Pd", "8b", 0.25, 0.25, 0.0618], ["Pd", "8d", 0.2498, 0, 0.7524], ["Cu", "8c", 0, 0.25, 0.3138]], "relaxed_in": "r²SCAN", "starting_structure": "a calculated one from the Alexandria database"}, "values": {"magnetic_order": "ferromagnetic", "kind_of_order_is_decided_in_this_method": true, "net_moment_μB_per_formula_unit": 4.42, "magnetisation_T": 0.46, "site_moments_μB": {"Fe": 3.53, "Pd3": 0.2, "Pd1": 0.2, "Pd2": 0.21}, "spin_polarisation_at_fermi_level_percent": -48, "list_of_orders": [{"order": "parallel spins", "energy_meV_per_magnetic_atom": 0}, {"order": "spins opposed in none of the Fe–Fe pairs at 5.22 Å, half at 5.32 Å and half at 6.33 Å", "energy_meV_per_magnetic_atom": 10.3}, {"order": "spins opposed in half of the Fe–Fe pairs at 5.22 Å, half at 5.32 Å and half at 6.33 Å", "energy_meV_per_magnetic_atom": 16.2}, {"order": "spins opposed in none of the Fe–Fe pairs at 5.22 Å, all at 5.32 Å and all at 6.33 Å", "energy_meV_per_magnetic_atom": 16.9}, {"order": "spins opposed in all of the Fe–Fe pairs at 5.22 Å, all at 5.32 Å and none at 6.33 Å", "energy_meV_per_magnetic_atom": 23}]}, "ground_state": {"method": "r²SCAN", "program": "dft", "energy_above_hull_meV_per_atom": 66}, "notes_on_the_results": {"notes": ["By their coarse meshes of k-points, the list's energies can be several meV off.", "The polarisation is averaged over about 0.1 eV, and is negative since it favours the minority spin.", "The crystal's relaxation began in space group Cm with 8 atoms in the primitive cell, and ended within 0.03 Å of the higher symmetry of space group Fmm2.", "This is the lowest state found from 13 collinear starts. The list's distances and energies, per Fe, are from rougher runs with fewer k-points, on the structure relaxed from parallel spins. With the two compared states relaxed and with the full k-points, the best other state of short period (spins opposed in none of the pairs at 5.22 Å, all at 5.32 Å and all at 6.33 Å) lies 16.1 meV per Fe higher. An order that turns over less often, as with two layers up and two down, or unevenly, as with one spin in four, lies closer to parallel spins, at +10.2 meV per Fe with the full k-points, but isn't counted as the best other state. The list leaves out further states, from +22 up."]}}